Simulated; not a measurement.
{"formula": "TbB4", "space_group": "P4/mbm", "property": "the elastic constants, and the bulk, shear and Young's moduli", "method": {"name": "small strains, starting from the crystal as relaxed in vdW-DF2", "program": "VASP 6.6.1", "run_in": "vdW-DF2", "as_run": ["VASP strained the relaxed crystal, in vdW-DF2."], "in_general": "The cell is strained slightly along each independent direction, its atoms are relaxed, and the elastic constants are read from the stresses, in the ground state's own method and magnetic order. The moduli are Hill's means for a dense polycrystal at 0 K. They say how a perfect crystal gives at first, and nothing of when it yields or breaks. Our DFT code, VASP or ABINIT gives the forces and stresses, and our own scripts fit the constants to them. Outside our DFT code they also relax the atoms, and they correct VASP's stress for its cutoff.", "caveats": ["Our PAW files hold the 4f electrons of Tb in the core, as those of a trivalent ion, so its 4f moments and levels are left out unless a method treats that shell by name."]}, "notes": ["VASP strained the relaxed crystal, in vdW-DF2."], "values": {"bulk_modulus_in_GPa": 170, "shear_modulus_in_GPa": 135, "Young's_modulus_in_GPa": 320}, "structure": {"cell": {"a": 7.175, "c": 4.087}, "sites": [["Tb", "4g", 0.1798, 0.6798, 0], ["B", "4e", 0, 0, 0.2032], ["B", "4h", 0.4122, 0.9122, 0.5], ["B", "8j", 0.0383, 0.175, 0.5]], "relaxed_in": "vdW-DF2", "starting_structure": "a measured one from the Crystallography Open Database"}, "notes_on_the_results": {"notes": ["Elastic constants in GPa (atoms relaxed under strains of about 2%, x along a and y in the plane of a and b): C₁₁ = 414, C₁₂ = 73.2, C₁₃ = 39.0, C₃₃ = 399, C₄₄ = 104, C₆₆ = 129.", "A polycrystal, by Hill's mean: bulk modulus 170 GPa, shear modulus 135 GPa, Young's modulus 320 GPa, Poisson's ratio 0.19."]}, "run_times": {"this_calculation": ["The learned potential PET-OMat, finite-difference Hessian to precondition DFT's relaxation, 4 runs (20 atoms): 14 to 17 s each on 4 vCPUs (AMD EPYC), summing to 61 s.", "VASP, vdW-DF2 relaxation in a fixed cell for the elastic constants, 4 runs (20 atoms, 896 k-points): from 7.2 min to 9.3 min (both of those: 3 steps) on 32 vCPUs (AMD EPYC), summing to 33 min.", "Together these used 18 vCPU-hours."]}}